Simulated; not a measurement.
{"formula": "K3SrAm2O6", "space_group": "C2/m", "property": "orbital make-up of the electronic states", "method": {"name": "r²SCAN, with Löwdin's projections of the states", "program": "our DFT code", "known_error": "In our tests on 61 crystals, our DFT code and VASP agreed within 0.05 eV on a centre and 1 point on a share nine times in ten, but another choice of orbitals often changes a share by 10 to 60% of itself, and typically moves a centre by 0.1 eV, or by 0.3 for an early metal's d and 0.7 for a metal's p."}, "notes": ["Our DFT code projects the states on free atoms' orbitals, made orthogonal by Löwdin's method, and our own script averages over energy, so counts and shares are approximate.", "A shell's centre is the mean energy of the middle 80% of its filled states, over all its element's atoms, and its marks are the means around their 10% and 90% points. Its count includes its share of the bonds, so a formally empty shell has one too.", "What a shell has below the lowest energy that is counted, as in the 2s bands of N, O and F, is left out, so its count can be short.", "Energies are from the Fermi level, and states are counted down to −12 eV, or −17 for K 3p. A shell may have gaps between its marks, so its centre is a mean and needn't be a level. Weight in a distant band can pull a mark far out, and the centre too.", "In reality the 5f states of Am are much changed by spin–orbit coupling and by correlation, which are left out, so their figures are only a rough guide.", "Densities of states are of both spins, and are converged to about 5%, except beside narrow peaks and in dips. Those at the Fermi level are averaged over about 0.1 eV, so beside a steep edge they take in its tail.", "The empty d shell of K isn't projected on, though those of Ca, Sr and Ba are. So the other atoms' figures take in part of that weight, and can read up to about a fifth higher than they would beside one of those three.", "The rest of the states lies in shells that aren't named, such as most elements' outer s, or in no orbital, as between the atoms. Most metals' empty p shells aren't projected on, so their neighbours' counts and shares take in part of that weight.", "The empty d shell of Sr is projected on for the shares, and not for the counts.", "The d shells of Sr and Am are wide enough to take in part of the neighbours' states, so their weight in the filled states and at the Fermi level can be too high.", "The remaining notes are on the crystal's structure and ground state.", "Nearly all the compounds of Am from which the hull is built are copies of like elements' compounds, so a missing competing phase is likelier than usual.", "A partly filled 5f shell has several states in r²SCAN, and a calculation can end in one that is up to 0.1 eV per atom above the lowest, with another gap and another ranking of the magnetic orders. In our tests against measurement, r²SCAN bound trivalent americium too weakly, by about 0.8 eV for each Am atom, and tetravalent by 0.4. So it can make americium divalent where it really isn't.", "r²SCAN can give a metal moments that are too large, or that the real one lacks, and can choose the wrong order."], "caution": "The crystal's structure or ground state is in some doubt; see the notes after the results.", "values": {"filled_shells": {"K 3p": {"electrons_per_atom": 5.9, "centre_eV": -14.57, "lower_mark_eV": -14.8, "upper_mark_eV": -14.4}, "Am 6d": {"electrons_per_atom": 1.3, "centre_eV": -3.92, "lower_mark_eV": -4.5, "upper_mark_eV": -2.9}, "Am 5f": {"electrons_per_atom": 6.1, "centre_eV": -1.41, "lower_mark_eV": -3.3, "upper_mark_eV": -0.5}, "O 2p": {"electrons_per_atom": 5.0, "centre_eV": -3.4, "lower_mark_eV": -4.4, "upper_mark_eV": -2.5}}, "states_at_the_fermi_level_per_eV_per_atom": 0.083, "mean_states_per_eV_per_atom_in_ranges_from_the_fermi_level": {"−1.5 to 0 eV": 0.56, "−0.3 to 0 eV": 0.27, "0 to 0.3 eV": 0.23, "0 to 1.5 eV": 0.17}, "shares_at_the_fermi_level_percent": {"Am 5f": 75, "O 2p": 19, "Am 6d": 2, "Sr 4d": 1, "the rest": 3}, "states_at_the_fermi_level_per_eV_per_atom_of_its_element": {"Sr 4d": 0.009, "Am 6d": 0.011, "Am 5f": 0.37, "O 2p": 0.031}}, "structure": {"cell": {"a": 6.284, "b": 10.715, "c": 6.531, "beta": 109.24}, "sites": [["K", "2a", 0, 0, 0], ["K", "4g", 0, 0.3362, 0], ["Sr", "2d", 0, 0.5, 0.5], ["Am", "4h", 0, 0.1676, 0.5], ["O", "4i", 0.2038, 0, 0.6863], ["O", "8j", 0.2375, 0.3189, 0.6921]], "relaxed_in": "r²SCAN", "starting_structure": "a guess, made by putting other elements into another crystal's structure, with its cell estimated from like compounds, by learned potentials and a fit to DFT's volumes"}, "ground_state": {"method": "r²SCAN", "program": "our DFT code", "energy_above_hull_meV_per_atom": 0, "magnetic_order": "ferromagnetic", "kind_of_order_is_decided_in_this_method": false}, "notes_on_the_results": {"notes": ["Within 1.5 eV of the Fermi level the density of states, per eV and atom and averaged over about 0.1 eV, is highest (1.36) at −1.10 eV. It stays above half of that from −1.38 to −0.93 eV. Within 1.5 eV of the Fermi level it is lowest (0.000) at the upper end of that range.", "The remaining notes are on the crystal's structure and ground state.", "The ground state's moments on americium are the spins alone, without the orbital moments that spin–orbit coupling brings. The real moments on americium, and their order, may be quite different, or they may vanish.", "The magnetic order is undecided, since the lowest states are too close to rank with confidence.", "r²SCAN puts the filled 5f levels of americium too high and the empty ones too low, which can close a gap, and then makes its magnetic order unreliable. Such salts are usually insulators, so the real crystal may well have a gap.", "Spin–orbit coupling takes the ground state's density of states at the Fermi level from 0.08 to 0.11 per eV per atom."]}, "run_times": {"this_property": ["Our DFT code, r²SCAN single point with density of states, 2 runs (12 atoms, 294 k-points, 1,859-point k-mesh for the density of states, spin-polarised): 1.9 to 2.5 min each on 16 vCPUs (Intel Xeon).", "Of these, the runs added for the analysis of the shells (methods run: r²SCAN) used 39 vCPU-minutes.", "Of these, the runs added for the analysis of the Fermi level (methods run: r²SCAN) used 31 vCPU-minutes.", "A calculation may also rest on runs that weren't added for it."]}}